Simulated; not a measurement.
{"series": "Grain boundaries in Pt (fcc): symmetric tilt about [11-2]", "what_changes": "the tilt angle, which is 0° on (1-10)", "about": "These values are gathered from the members' own records, and the series may have further members that aren't given here. A pair of members is compared in the methods that have both. The methods disagree on it if two put it in opposite orders, each by more than any stated margin, and it's otherwise too close to tell if one is within that margin. Signs are counted likewise. A percentage is null where the mean size is within the margin. Agreement between methods doesn't show that they're right.", "quantities": [{"quantity": "the boundary's energy, in J/m²", "methods_and_checks": ["DFT at 0 K in the DFT code, on the lowest form that a search with potentials found, but for any that was set aside. The parted faces keep the boundary's repeat, with no larger reconstruction, and may keep part of the boundary. This sort missed its lab check, of clean boundaries in metals. The median of three of our higher-energy boundaries stood for a polycrystal. The energies were measured hot, and ours are at 0 K. Works of separation are unchecked."], "members": [{"member": "23.1°, Σ75 (7-51)[11-2] symmetric tilt boundary"}, {"member": "44.4°, Σ21 (4-21)[11-2] symmetric tilt boundary"}, {"member": "63.0°, Σ11 (113)[1-10] symmetric tilt boundary"}, {"member": "78.5°, Σ15 (5-12)[11-2] symmetric tilt boundary"}, {"member": "85.1°, Σ59 (7-13)[11-2] symmetric tilt boundary"}, {"member": "101.5°, Σ5 (210)[001] symmetric tilt boundary"}, {"member": "122.9°, Σ35 (513)[11-2] symmetric tilt boundary"}, {"member": "135.6°, Σ7 (321)[-111] symmetric tilt boundary"}, {"member": "143.8°, Σ83 (735)[11-2] symmetric tilt boundary"}, {"member": "149.6°, Σ29 (423)[11-2] symmetric tilt boundary"}, {"member": "180.0°, Σ3 (111)[1-10] symmetric tilt boundary"}]}, {"quantity": "the work of separation, in J/m²", "methods_and_checks": ["DFT at 0 K in the DFT code, on the lowest form that a search with potentials found, but for any that was set aside. The parted faces keep the boundary's repeat, with no larger reconstruction, and may keep part of the boundary. This sort missed its lab check, of clean boundaries in metals. The median of three of our higher-energy boundaries stood for a polycrystal. The energies were measured hot, and ours are at 0 K. Works of separation are unchecked."], "members": [{"member": "23.1°, Σ75 (7-51)[11-2] symmetric tilt boundary"}, {"member": "44.4°, Σ21 (4-21)[11-2] symmetric tilt boundary"}, {"member": "63.0°, Σ11 (113)[1-10] symmetric tilt boundary"}, {"member": "78.5°, Σ15 (5-12)[11-2] symmetric tilt boundary"}, {"member": "85.1°, Σ59 (7-13)[11-2] symmetric tilt boundary"}, {"member": "101.5°, Σ5 (210)[001] symmetric tilt boundary"}, {"member": "122.9°, Σ35 (513)[11-2] symmetric tilt boundary"}, {"member": "135.6°, Σ7 (321)[-111] symmetric tilt boundary"}, {"member": "143.8°, Σ83 (735)[11-2] symmetric tilt boundary"}, {"member": "149.6°, Σ29 (423)[11-2] symmetric tilt boundary"}, {"member": "180.0°, Σ3 (111)[1-10] symmetric tilt boundary"}]}, {"quantity": "the excess volume, in Å³/Å²", "methods_and_checks": ["DFT at 0 K in the DFT code, on the lowest form that a search with potentials found, but for any that was set aside. The parted faces keep the boundary's repeat, with no larger reconstruction, and may keep part of the boundary. This sort missed its lab check, of clean boundaries in metals. The median of three of our higher-energy boundaries stood for a polycrystal. The energies were measured hot, and ours are at 0 K. Works of separation are unchecked."], "members": [{"member": "23.1°, Σ75 (7-51)[11-2] symmetric tilt boundary"}, {"member": "44.4°, Σ21 (4-21)[11-2] symmetric tilt boundary"}, {"member": "63.0°, Σ11 (113)[1-10] symmetric tilt boundary"}, {"member": "78.5°, Σ15 (5-12)[11-2] symmetric tilt boundary"}, {"member": "85.1°, Σ59 (7-13)[11-2] symmetric tilt boundary"}, {"member": "101.5°, Σ5 (210)[001] symmetric tilt boundary"}, {"member": "122.9°, Σ35 (513)[11-2] symmetric tilt boundary"}, {"member": "135.6°, Σ7 (321)[-111] symmetric tilt boundary"}, {"member": "143.8°, Σ83 (735)[11-2] symmetric tilt boundary"}, {"member": "149.6°, Σ29 (423)[11-2] symmetric tilt boundary"}, {"member": "180.0°, Σ3 (111)[1-10] symmetric tilt boundary"}]}]}